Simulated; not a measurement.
{"formula": "Pd2HfGe", "space_group": "Cmcm", "property": "electric field gradients and quadrupole couplings", "method": {"name": "r²SCAN", "program": "our DFT code", "known_error": "In our tests on 74 crystals, 83 quadrupole couplings of various elements lay typically 10% from the measured ones, and within 25% four times in five, though small ones can be far off."}, "notes": ["The gradients are for atoms at rest. Vzz is the tensor's principal value of largest size. A coupling is the size of eQVzz/h, for the isotope's tabulated quadrupole moment Q (Stone, IAEA, INDC(NDS)-0833, 2021).", "Spin–orbit coupling is left out, which can move the gradients at and beside Hf. In our tests it moved some heavy elements' by next to nothing, and Bi's in Bi₂Se₃ by over half.", "The gradient at Pd is what is left of large parts that cancel. In our repeats of gradients over 0.3 × 10²¹ V/m² that passed our other checks, our DFT code's and VASP's sizes differed by over a quarter at 3 of 36 sites of Pd and 12 of 55 of Pt."], "caution": "Some of these results are doubtful; see the notes after them.", "structure": {"cell": {"a": 3.743, "b": 9.94, "c": 7.081}, "sites": [["Pd", "8f", 0, 0.132, 0.0524], ["Hf", "4c", 0, 0.4501, 0.25], ["Ge", "4c", 0, 0.7345, 0.25]], "relaxed_in": "r²SCAN", "starting_structure": "a calculated one from the Alexandria database"}, "values": {"sites": {"Pd": {"Vzz_1e21_V_per_m2": 4.55, "asymmetry": 0.8, "isotope": "105Pd", "quadrupole_coupling_size_MHz": 72.6, "highest_NQR_line_MHz": 19.9}, "Hf": {"Vzz_1e21_V_per_m2": -7.6, "asymmetry": 0.59, "isotope": "177Hf", "quadrupole_coupling_size_MHz": 619, "highest_NQR_line_MHz": 128}, "Ge": {"Vzz_1e21_V_per_m2": -1.85, "asymmetry": 0.52, "Vzz_axis": "along b", "isotope": "73Ge", "quadrupole_coupling_size_MHz": 8.78, "highest_NQR_line_MHz": 1.43}}}, "ground_state": {"method": "r²SCAN", "program": "our DFT code", "energy_above_hull_meV_per_atom": 97, "magnetic_order": "none"}, "notes_on_the_results": {"notes": ["By Löwdin's projections, Ge's p orbital along the axis of Vzz holds 1.07 electrons, and the two across it 1.04 each on average. These counts move charge from anions to cations, so they compare only between sites with like neighbours, and to about 0.03 electron. In our tests an imbalance of under 0.2 electron followed the gradient poorly.", "At Pd and Hf, a coarser mesh of k-points may change the gradient by up to a quarter, or by 0.04 × 10²¹ V/m² where it is small."]}, "run_times": {"this_property": ["Our DFT code, r²SCAN single point with electric field gradients, 2 runs (8 atoms): 12 s (1,470 k-points) and 20 s (3,240 k-points) on 16 vCPUs (AMD EPYC).", "Our DFT code, r²SCAN single point (8 atoms, 750 k-points): 44 s on 4 vCPUs (AMD EPYC).", "Together these used 11 vCPU-minutes."]}}